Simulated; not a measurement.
{"formula": "LiVO3", "space_group": "C2/c", "property": "lattice thermal conductivity", "of": {"temperature_K": 300}, "method": {"name": "harmonic phonons by finite displacements in r²SCAN", "program": "Our DFT code for the forces and phonopy 4.13 for the interpolation, with our own scripts for the force constants and sums", "known_error": "In our tests of r²SCAN, 11 of 136 crystals with a measured structure had an imaginary mode, and in 7 crystals whose lowest mode was at 20i to 73i cm⁻¹, VASP's lay within 9 cm⁻¹ of it."}, "notes": ["Wavevectors q are in the reciprocal axes of the conventional cell.", "The remaining notes are on the crystal's structure and ground state.", "In a chromate or an alkali metal's vanadate, the gap in r²SCAN can be too wide, as four were by 15 to 23% in our tests."], "caution": "Some of these results are doubtful; see the notes after them.", "values": {"conductivity_W_per_m_K": null}, "structure": {"cell": {"a": 10.228, "b": 8.348, "c": 5.838, "beta": 111.24}, "sites": [["Li", "4e", 0, 0.0794, 0.25], ["Li", "4e", 0, 0.7214, 0.25], ["V", "8f", 0.2149, 0.4047, 0.2357], ["O", "8f", 0.1119, 0.1116, 0.6635], ["O", "8f", 0.1475, 0.4707, 0.9224], ["O", "8f", 0.1478, 0.2266, 0.221]], "relaxed_in": "r²SCAN", "starting_structure": "a calculated one from the Materials Project"}, "ground_state": {"method": "r²SCAN", "program": "our DFT code", "energy_above_hull_meV_per_atom": 0, "magnetic_order": "none"}, "notes_on_the_results": {"notes": ["No conductivity was calculated, since the Boltzmann equation needs every phonon to be real.", "There are imaginary modes at 3 of the 6 wavevectors that were calculated. The lowest calculated mode is 47i cm⁻¹ at the zone-boundary point q = (1, 0, 0). It has 57% of its kinetic energy on O, 32% on V and 11% on Li. Li moves furthest. So the crystal would distort at 0 K, unless zero-point motion prevents it. Heat can make such a structure stable, which harmonic phonons can't show."]}, "run_times": {"this_property": ["Our DFT code, r²SCAN single point (20 atoms, 96 k-points): 15 s on 4 vCPUs (AMD EPYC).", "Our DFT code, r²SCAN single point, 140 runs: from 9 s (20 atoms, 96 k-points) to 29 s (40 atoms, 48 k-points) on 16 vCPUs (AMD EPYC), summing to 46 min.", "Our DFT code, r²SCAN DFPT permittivity and Born charges with their ground state (20 atoms, 36 k-points, further k-points of its own for the field's response): 11 s on 16 vCPUs (AMD EPYC).", "phonopy, phonon spectrum and thermal properties from given force constants (20 atoms): 9 s on 4 vCPUs (AMD EPYC).", "phonopy, phonon density of states from given force constants (20 atoms): 5 s on 4 vCPUs (AMD EPYC).", "Together these used 12 vCPU-hours."]}}